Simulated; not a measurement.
{"formula": "Rb2MnHf2Se6", "space_group": "C2/m", "property": "band gap", "method": {"name": "HSE06, without phonons or spin–orbit coupling, but for the values that name the coupling", "program": "dft", "known_error": "In our tests on eight chalcogenides of divalent manganese, HSE06 missed the measured gap by 0.3 eV on average, and was about 1 eV too narrow in the one oxide."}, "notes": ["Whether the gap is direct is judged in the zone of the magnetic cell, which is twice as large as the crystal's primitive cell and folds its bands.", "That is with the moments along c, and is only an estimate, since a magnet's band edges may be other states in the two methods.", "The remaining notes are on the crystal's structure and ground state.", "r²SCAN+rVV10 can choose the wrong magnetic order, or give one to a crystal that really has none."], "structure": {"cell": {"a": 6.711, "b": 11.601, "c": 8.344, "beta": 105.1}, "sites": [["Rb", "4g", 0, 0.1642, 0], ["Mn", "2c", 0, 0, 0.5], ["Hf", "4h", 0, 0.333, 0.5], ["Se", "4i", 0.2826, 0, 0.3122], ["Se", "8j", 0.231, 0.1687, 0.6865]], "relaxed_in": "r²SCAN+rVV10", "starting_structure": "a calculated one from the Alexandria database"}, "values": {"band_gap_eV": 2.06, "gap_type": "indirect, but nearly direct", "least_direct_gap_eV": 2.07, "band_gap_with_spin_orbit_eV": 2.05}, "ground_state": {"method": "r²SCAN+rVV10", "program": "dft", "energy_above_hull_meV_per_atom": 0, "band_gap_eV": 1.37, "band_gap_with_spin_orbit_eV": 1.36, "magnetic_order": "antiferromagnetic"}, "notes_on_the_results": {"notes": ["The gap with spin–orbit coupling is HSE06's, less the 0.01 eV that the coupling takes from the gap in r²SCAN+rVV10 on this structure."]}, "run_times": {"this_property": ["HSE06 single point with band energies (22 atoms, 18 k-points, bands at 8 k-points, spin-polarised): 1.7 min on 32 vCPUs (Intel Xeon)."]}}